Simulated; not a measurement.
{"material": "amorphous Ta₂O₅ on InAlAs₂", "family": "amorphous insulators on silicon, germanium and other cubic channels", "design": {"channel": "InAlAs2", "host": "Ta", "guest": null, "share": 0.3, "nitrogen": 0}, "what": "band alignment of amorphous Ta₂O₅ and InAlAs₂(001), as the mean of 10 stacks", "method": "A stack is periodic, with two abrupt interfaces on InAlAs₂(001), and has no native oxide, interlayer, hydrogen or fixed charge. Both of the channel's faces end in Al and In. The insulator has just enough extra anions to take the electrons of the faces' cut bonds. The channel is an unstrained, ordered cell of eight atoms, and not a random alloy. The insulator was melted and quenched between the faces by the learned potential PET-MAD, with every mass set to 25 u, under restraints that keep the channel whole, its back bonds free of anions, the anions apart and the film unpolarised. Then r²SCAN relaxed it for up to about eight steps at one k-point, with the channel's inner planes held, and lined up the two sides by the potentials at their atoms. The insulator's edges are medians over 6 cells of the glass alone, which PET-MAD quenched and r²SCAN relaxed. They are from PBE0 with 1/ε∞ of exact exchange, in one snapshot of PET-MAD's zero-point and 300 K vibrations. The channel's edges are HSE06's at r²SCAN's lattice, with the valence edge raised as spin–orbit coupling raises r²SCAN's. The code is our DFT code, but for the channel's lattice and spin–orbit shift and the glass's ε∞, which are VASP's. The optical permittivity is from r²SCAN in VASP.", "check_against_measurements": {"summary": "This method failed its check, against internal photoemission from one group on 12 channels and photoemission from seven groups on silicon. Between channels, a change in the insulator's conduction edge over the channel's valence edge was 0.68 eV off (root mean square), where 0.5 was allowed and predicting no change gives 0.70. A change of insulator was 0.69 eV off for electrons, against 0.64, and 0.87 for holes, against 0.92. Without silica, both were about twice as far off as predicting no change. Against internal photoemission, the conduction edges of insulators other than silica lay 0.5 eV too low on silicon, on average, and 0.5 eV too high on germanium. Barriers for holes were 0.7 eV too high on average, and Al₂O₃'s and HfO₂'s on silicon 0.9 to 2.3 eV too high. Nine of the alloy channels weren't compared, SiGe among them. The channel's gap, which the barrier for electrons subtracts, is unchecked, as are the density, the permittivity and the bonds.", "properties": {}}, "caveats": ["The potential feels no long-range field, and it sets where the ions near the interface end up, and so the interface's dipole. Melting eight pairs again in r²SCAN moved their mean barriers by up to 0.7 eV, and the standard errors leave that out.", "A stack has a gap if r²SCAN gives it over 0.3 eV at its one k-point. The others are averaged in, and the mean is unsound if they are the majority.", "By our own rule, a cell is partly crystallised if its cations' strongest Bragg peak is over half a perfect crystal's. Glassy ones have 0.15 to 0.4 of it, and some lie between.", "The hybrid's gaps of these glasses can miss those of real films by about 2 eV either way. Silica's is 9.9 eV against a measured 8.9 (Afanas'ev and Stesmans, 2000)."], "percent_of_stacks_with_a_gap": 100.0, "channel_gap_ev": 1.361, "values": {"electron_barrier_ev": 0.984, "hole_barrier_ev": 3.334, "insulator_gap_ev": 5.679, "density_g_cm3": 6.855, "optical_permittivity": 3.909}, "standard_errors_of_sampling": {"electron_barrier_ev": 0.091, "hole_barrier_ev": 0.099, "insulator_gap_ev": 0.109, "density_g_cm3": 0.17, "optical_permittivity": 0.118}, "standard_deviation_between_stacks_ev": 0.241, "with_the_glass_edges_from": {"r2scan": {"electron_barrier_ev": 0.263, "hole_barrier_ev": 2.389}, "hse06": {"electron_barrier_ev": 0.641, "hole_barrier_ev": 3.065}, "dielectric_dependent_pbe0_at_rest": {"electron_barrier_ev": 1.026, "hole_barrier_ev": 3.493}}, "partly_crystallised_but_counted_with_the_rest": {"stacks": "0 of 10", "cells_of_the_glass": "0 of 6"}, "definitions": "The barrier for holes is the channel's valence edge less the insulator's, and that for electrons is the insulator's conduction edge less the channel's. By our own rule, the glass's valence edge passes over one filled level for every 20 anions, which in oxides usually puts it 0.2 to 0.7 eV under the highest, and with nitrogen can put it further. Its conduction edge passes over up to as many empty levels that are spread over fewer than ten atoms.", "run_times": ["r²SCAN and HSE06 on the channel's crystal in our DFT code (8 atoms): 322 s on 16 vCPUs (Intel Xeon).", "melt, quench and vibrations of the glass with PET-MAD, 6 runs (98 atoms): 900 to 1,981 s each on 4 vCPUs (AMD EPYC, Intel Xeon).", "r²SCAN relaxation of the glass in our DFT code, 6 runs (98 atoms): 135 to 507 s each on 16 vCPUs (AMD EPYC, Intel Xeon).", "levels of the glass in our DFT code, once with HSE06 and twice with dielectric-dependent PBE0, 6 runs (98 atoms): 205 to 414 s each on 16 vCPUs (AMD EPYC).", "melt and quench of the insulator on the channel with PET-MAD, 10 runs (233 atoms): 601 to 1,482 s each on 16 vCPUs (AMD EPYC, Intel Xeon).", "r²SCAN relaxation of the stack in our DFT code, 10 runs (233 atoms): 204 to 470 s each on 16 vCPUs (AMD EPYC, Intel Xeon)."]}